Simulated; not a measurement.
{"formula": "Bi25GaO39", "space_group": "P1", "property": "point defect", "of": {"defect": "Ni on Ga's site"}, "method": {"name": "HSE06 supercell at one k-point, with the atoms held where r²SCAN left them after a search in PBEsol, and corrected for its size", "program": "VASP 6.6.1, with our DFT code for the band gap and the permittivities, and pydefect 0.10.1 for the correction", "known_error": "Twelve levels of V to Ni in five semiconductors, none an oxide or halide, lay 0.2 eV too near the valence band on average and up to 0.75."}, "notes": ["Charges from +3 to −3 were calculated, in a supercell of 130 atoms whose images lie 10.2 Å apart. There, at one mean-value k-point, away from Γ, VASP relaxed 38 defect structures with PBEsol, and then, with r²SCAN, the best at each charge that the defect held. A relaxation stops, often at its first step in the second functional, once it is predicted to gain under 4 meV more in the first or 8 meV in the second, and that gain is counted. One that runs out of steps may have up to 50 meV left. The size correction (after Kumagai and Oba) uses a static permittivity of 38 to 48 by axis.", "But for a few atoms, the crystal's cell is nearly 2 copies of a smaller one. The smaller cell's bands and phonon branches are folded into this one's zone, so a gap may be direct, or a state or mode lie at Γ, only by that folding.", "Only the nearest neighbours are listed, so longer bonds may be left out.", "The remaining notes are on the crystal's structure and ground state.", "With spin–orbit coupling a gap in r²SCAN is usually too narrow, so it needn't be nearer the real one than the gap without."], "caution": "Some of these results are doubtful; see the notes after them.", "values": {"host_band_gap_eV": 3.42, "stable_charges": [2, 1, 0, -1], "transition_levels": [{"charges": "+2/+1", "above_valence_band_eV": 0.26, "below_conduction_band_eV": 3.16}, {"charges": "+1/0", "above_valence_band_eV": 0.33, "below_conduction_band_eV": 3.1}, {"charges": "0/-1", "above_valence_band_eV": 1.56, "below_conduction_band_eV": 1.87}]}, "structure": {"cell": {"a": 8.879, "b": 8.917, "c": 14.404, "alpha": 90.49, "beta": 90.35, "gamma": 109.78}, "sites": [["Bi", "1a", 0, 0, 0], ["Bi", "1a", -0.0093, 0.3274, 0.5182], ["Bi", "1a", 0.0312, 0.6745, 0.6737], ["Bi", "1a", 0.094, 0.6238, 0.9245], ["Bi", "1a", 0.1637, 0.8296, 0.1884], ["Bi", "1a", 0.2048, 0.1954, 0.3286], ["Bi", "1a", 0.2458, 0.0747, 0.5759], ["Bi", "1a", 0.2575, 0.734, 0.435], ["Bi", "1a", 0.2844, 0.4213, 0.7579], ["Bi", "1a", 0.3459, 0.0473, 0.8391], ["Bi", "1a", 0.3502, 0.3806, 0.0089], ["Bi", "1a", 0.4443, 0.594, 0.237], ["Bi", "1a", 0.4908, 0.8289, 0.6709], ["Bi", "1a", 0.4948, 0.4823, 0.5016], ["Bi", "1a", 0.5032, 0.8379, 0.0175], ["Bi", "1a", 0.5411, 0.1866, 0.167], ["Bi", "1a", 0.593, 0.1214, 0.4161], ["Bi", "1a", 0.6543, 0.3284, 0.6891], ["Bi", "1a", 0.7102, 0.6765, 0.8521], ["Bi", "1a", 0.7547, 0.257, 0.9379], ["Bi", "1a", 0.7982, 0.9295, 0.247], ["Bi", "1a", 0.8206, 0.867, 0.5095], ["Bi", "1a", 0.8438, 0.5477, 0.3373], ["Bi", "1a", 0.9154, 0.0828, 0.7451], ["Bi", "1a", 0.9961, 0.3606, 0.1574], ["Ga", "1a", 0.7668, 0.6047, 0.0902], ["O", "1a", 0.0086, 0.1058, 0.2107], ["O", "1a", 0.0166, 0.6088, 0.4567], ["O", "1a", 0.09, 0.3192, 0.0326], ["O", "1a", 0.1558, 1.0021, 0.7067], ["O", "1a", 0.1846, 0.6669, 0.7815], ["O", "1a", 0.1971, 0.1494, 0.9042], ["O", "1a", 0.211, 0.6635, 0.2725], ["O", "1a", 0.2583, 0.7239, 0.5929], ["O", "1a", 0.2652, 0.8326, 0.9738], ["O", "1a", 0.274, 0.3154, 0.5927], ["O", "1a", 0.2945, 0.357, 0.2209], ["O", "1a", 0.3094, 0.035, 0.2794], ["O", "1a", 0.3195, 0.5284, 0.4202], ["O", "1a", 0.3334, 0.5278, 0.9015], ["O", "1a", 0.3853, 0.6059, 0.0924], ["O", "1a", 0.4484, 0.2858, 0.4044], ["O", "1a", 0.4572, 0.2952, 0.7886], ["O", "1a", 0.4773, 0.9274, 0.148], ["O", "1a", 0.4813, 0.0995, 0.604], ["O", "1a", 0.4893, 0.5909, 0.7082], ["O", "1a", 0.52, 0.1123, 0.9623], ["O", "1a", 0.5749, 0.8025, 0.537], ["O", "1a", 0.652, 0.5077, 0.1947], ["O", "1a", 0.6656, 0.5053, 0.9823], ["O", "1a", 0.6897, 0.6434, 0.404], ["O", "1a", 0.688, 0.1842, 0.2799], ["O", "1a", 0.7022, 0.1613, 0.7723], ["O", "1a", 0.7578, 0.3299, 0.4711], ["O", "1a", 0.7689, 0.2241, 0.0926], ["O", "1a", 0.7829, 0.819, 0.0941], ["O", "1a", 0.7695, 0.8501, 0.7222], ["O", "1a", 0.8127, 0.5292, 0.7844], ["O", "1a", 0.8247, 0.0418, 0.919], ["O", "1a", 0.8202, 0.0214, 0.4028], ["O", "1a", 0.8837, 0.0989, 0.5922], ["O", "1a", 0.9582, 0.7959, 0.2854], ["O", "1a", 0.9575, 0.7942, 0.9038], ["O", "1a", 0.9662, 0.4203, 0.6475], ["O", "1a", 0.972, 0.5912, 0.0987]], "relaxed_in": "r²SCAN", "starting_structure": "a calculated one from the Materials Project"}, "ground_state": {"method": "r²SCAN", "program": "our DFT code", "energy_above_hull_meV_per_atom": 3, "magnetic_order": "none"}, "notes_on_the_results": {"notes": ["VASP then ran HSE06 on eight of the defect's structures and on the perfect cell, with the atoms held. Those are the states that were stable in r²SCAN or might become so, with any other spin that lay lowest in PBEsol but that neither of the two could hold, and the hybrid hasn't tested any other charge. The valence-band top is the perfect cell's highest level, moved by r²SCAN's step from its k-point to the true top, and the gap of 3.4 eV is HSE06's by our DFT code. These values leave out spin–orbit coupling, which narrows the ground state's gap by 0.26 eV.", "As the Fermi level rises through the gap, the defect's charge goes from +2 to +1, then 0, then −1. (+2/+1) lies 0.26 eV above the valence-band top and 3.16 eV below the conduction-band bottom. (+1/0) lies 0.33 eV above the valence-band top and 3.10 eV below the conduction-band bottom. (0/−1) lies 1.56 eV above the valence-band top and 1.87 eV below the conduction-band bottom.", "Counting from the valence-band top, the study from r²SCAN's energies, in the same gap, has (+3/+2) at 0.13 eV; (+2/+1) at 0.69 eV; (+1/0) at 0.84 eV; (0/−1) at 1.92 eV; (−1/−3) at 3.19 eV.", "At a charge of −1, with two unpaired electrons and 90% of the atoms' spin on one Ni, it has 4 O at 1.97 Å, where Ga had 4 O at 1.86 Å. At a charge of 0, with three unpaired electrons and 71% of the atoms' spin on one Ni, it has 4 O at 1.83 to 1.88 Å, where Ga had 4 O at 1.86 Å. At a charge of +1, with four unpaired electrons and 54% of the atoms' spin on one Ni, it has 4 O at 1.79 to 1.83 Å, where Ga had 4 O at 1.86 Å. At a charge of +2, with five unpaired electrons and 44% of the atoms' spin on one Ni, it has 4 O at 1.76 to 1.79 Å, where Ga had 4 O at 1.86 Å.", "At a charge of +3, HSE06 leaves a force of 0.8 eV/Å, net of any in the perfect cell, on an atom of a localised state that misses being stable by 0.32 eV, so that state might gain up to some tenths of an eV by relaxing.", "Where Ni has a partly filled d or f shell, its levels are less sure, since its structures and spins come from semilocal functionals, and a hybrid too can misplace such a shell. That near the valence-band top, and at so high a charge, (+2/+1) may not lie in the gap at all, given the error of the correction for the cell's size.", "In r²SCAN another spin lay about as low at a charge of +1. The hybrid may not have been run with that spin, so such a charge may be more stable than it seems here.", "The charge +1 is stable by only 0.04 eV, which is within this method's error, so it may not be stable at all. In such a compound of Bi, HSE06's gap may be too wide as well as too narrow, and the levels' depths err with it.", "The remaining notes are on the crystal's structure and ground state.", "The ground state's band edges weren't searched for again with spin–orbit coupling, so its gap with that may be too wide.", "Without spin–orbit coupling, a wide gap in r²SCAN of an oxide of Bi is typically within about 10% of the measured edge of absorption."]}, "run_times": {"this_property": ["Our DFT code, r²SCAN single point (65 atoms, 12 k-points): 31 s on 16 vCPUs (AMD EPYC).", "Our DFT code, HSE06 single point with band energies (65 atoms, 6 k-points, bands at 1 k-point): 9.2 min on 32 vCPUs (AMD EPYC).", "Our DFT code, r²SCAN single point with band energies (65 atoms, 18 k-points, bands at 4 k-points): 32 s on 16 vCPUs (AMD EPYC).", "Our DFT code, r²SCAN DFPT Γ-point phonons, permittivity and Born charges with their ground state (65 atoms, 18 k-points, further k-points of its own for the field's response): 2.3 h on 16 vCPUs (AMD EPYC).", "pydefect, finite-size charge corrections, 56 runs: 2 to 7 s each on 4 vCPUs, summing to 2.9 min.", "Its runs, timed or not, include those on the perfect crystal, and the semilocal search for the defect's structures."]}}